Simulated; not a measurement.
{"material": "amorphous Hf₉₅Ta₅ oxide", "family": "amorphous high-κ oxides", "design": {"base": "Hf", "second": "Ta", "second_percent": 5, "third": null, "third_percent": 0, "fourth": null, "fourth_percent": 0, "nitrogen": 0}, "nominal_atomic_percent": {"Hf": 31.4, "O": 66.94, "Ta": 1.65}, "method": "One cell of this glass, which learned potentials quenched from the melt and DFT then relaxed. One cell's values scatter about the glass's. Springs kept the hot anions from pairing. So fast a quench leaves more disorder than a real glass has, and the composition may really crystallise or unmix. VASP then calculated the cells in r²SCAN+rVV10 at one k-point, without spin. A cell counts as relaxed if no force is over 0.15 eV/Å. A learned potential proposes how the ions follow a strain or a field, and directions in which it slides are pinned. That can leave one cell's modulus a fifth too high. The moduli are Voigt's averages, an upper bound. Neighbours are counted within 1.32 times the cation's usual distance to its three nearest anions, and their means are over the cations. The mean bond length averages each kind of bond's median. The formation energy is from the elements' crystals and molecules, whose runs had their own cutoff and k-meshes, with no correction. The electrons' responses are plain r²SCAN's. The spectrum is of independent electrons on a finer mesh, with the empty bands raised by HSE06's shift. Tauc's line is fitted where α is 30,000 to 200,000 per cm, and no gap is given where it ends well below the cells' lowest transitions. The index is at 633 nm, from ε∞ in a finite field, with that spectrum's dispersion.", "check_against_measurements": {"summary": "Against measurements on dense films and bulk glasses of oxides and oxynitrides, this method's mean error, and its root-mean-square error in a change, were: density 1% low and 5% (45 cases); Young's modulus 18% low and 21% (29 cases); index 1% high and 3% (34 cases); dielectric constant κ 3% low and 37% (76 cases); Tauc gap 13% low and 23% (31 cases, and 1 with no value). Over amorphous materials of all sorts, they were 1% high and 2% for 50 bond lengths, and 1% high and 13% for 53 coordination numbers. No formation energy or thermal conductivity was compared.", "properties": {"density": {"bar": "met", "least_change_taken_as_resolved": "12%"}, "Young's modulus": {"bar": "missed, with an error in a change of 21% (23% among films), against a bar of 11% and 64% for predicting no change", "least_change_taken_as_resolved": "26%"}, "refractive index": {"bar": "missed, with an error in a change of 4.1% among films, against a bar of 3.5% and 19% for predicting no change", "least_change_taken_as_resolved": "7%"}, "dielectric constant κ": {"bar": "missed, with an error in a change of 37% (45% among films), against a bar of 15% and 90% for predicting no change", "least_change_taken_as_resolved": "57%"}, "Tauc gap": {"bar": "missed, with an error in a change of 23%, against a bar of 9% and 39% for predicting no change", "least_change_taken_as_resolved": "26%"}, "mean bond length": {"bar": "missed, with an error in a change of 2.7% among films, against a bar of 2% and 22% for predicting no change", "least_change_taken_as_resolved": "4%"}, "mean coordination number": {"bar": "missed, with an error in a change of 13% (15% among films), against a bar of 10% and 69% for predicting no change", "least_change_taken_as_resolved": "17%"}}}, "atoms_in_the_cell": {"Hf": 31, "O": 67, "Ta": 2}, "density_g_per_cm3": 9.255, "youngs_modulus_gpa": 157.259, "mean_coordination": 6.242, "mean_bond_length_angstrom": 2.091, "formation_energy_ev_per_atom": -3.688, "static_dielectric_constant": 17.693, "refractive_index": 2.084, "tauc_gap_ev": 5.444, "bulk_modulus_gpa": 136.285, "shear_modulus_gpa": 60.129, "electronic_dielectric_constant": 4.216, "hse06_gap_between_levels_at_gamma_ev": 5.252, "failures": [], "structure_from_the_learned_potential": {"cubic_cell_side_angstrom": 10.801, "positions_angstrom": {"Hf": [[3.062, 8.745, 1.364], [9.412, 3.175, 6.614], [6.068, 8.45, 4.3], [0.136, 1.201, 3.819], [3.561, 6.432, 3.859], [2.081, 3.274, 5.541], [2.216, 0.914, 0.778], [9.756, 8.951, 4.182], [2.43, 5.666, 0.249], [4.747, 10.355, 6.772], [0.473, 6.263, 5.872], [5.964, 3.077, 5.373], [1.631, 2.82, 8.728], [0.375, 10.768, 6.901], [5.758, 7.123, 1.404], [7.812, 5.702, 3.891], [10.403, 5.532, 8.801], [8.045, 9.521, 7.365], [7.629, 6.115, 7.098], [3.979, 1.303, 3.596], [6.53, 1.654, 8.34], [7.401, 2.381, 2.456], [5.329, 9.721, 10.079], [7.429, 4.393, 9.921], [10.659, 3.649, 2.178], [2.41, 8.175, 7.702], [8.28, 9.823, 1.598], [8.978, 6.497, 0.942], [2.61, 9.407, 4.56], [0.119, 8.899, 10.428], [4.78, 2.776, 0.027]], "O": [[9.437, 0.182, 8.116], [9.575, 9.388, 6.099], [1.823, 7.553, 0.036], [7.111, 6.041, 0.296], [3.124, 3.806, 7.503], [7.82, 9.408, 3.641], [1.627, 7.913, 5.814], [6.032, 1.631, 3.818], [2.304, 5.326, 4.963], [10.109, 6.993, 4.343], [0.667, 10.152, 4.796], [9.702, 2.477, 0.68], [5.694, 3.361, 8.969], [4.993, 8.678, 2.534], [3.798, 6.193, 1.774], [4.022, 3.113, 4.733], [7.716, 7.84, 8.136], [10.172, 1.472, 5.762], [4.172, 9.279, 8.426], [6.462, 9.514, 6.046], [1.357, 9.868, 0.828], [2.656, 10.018, 6.577], [6.571, 3.433, 0.842], [6.494, 10.437, 8.369], [3.8, 6.643, 7.937], [5.487, 1.071, 10.069], [10.334, 2.748, 8.524], [5.083, 1.499, 6.825], [1.164, 6.599, 7.905], [1.249, 4.918, 1.591], [3.902, 2.057, 1.725], [9.659, 6.504, 7.092], [6.785, 3.991, 3.741], [7.336, 7.117, 5.318], [1.589, 1.65, 7.102], [9.819, 8.299, 1.391], [2.321, 7.9, 3.167], [9.94, 10.509, 2.84], [9.179, 5.081, 2.43], [0.57, 3.401, 4.098], [9.447, 10.41, 10.679], [8.559, 4.693, 5.541], [1.002, 1.865, 2.04], [6.851, 8.902, 0.434], [3.784, 10.376, 0.349], [7.65, 7.21, 2.433], [2.161, 1.455, 4.545], [8.56, 4.54, 8.134], [7.505, 2.346, 6.617], [9.218, 2.347, 3.24], [8.003, 2.295, 9.518], [4.45, 10.412, 4.716], [2.828, 10.513, 2.742], [9.998, 7.153, 9.933], [2.967, 2.234, 10.114], [5.672, 4.793, 6.468], [4.166, 7.921, 5.12], [4.05, 4.739, 10.144], [4.496, 7.946, 0.023], [0.437, 4.267, 6.676], [9.329, 4.855, 10.527], [0.881, 9.359, 8.506], [7.329, 0.703, 1.489], [6.345, 5.717, 8.708], [1.263, 4.627, 9.655], [5.636, 6.373, 3.548], [0.834, 1.173, 9.962]], "Ta": [[4.569, 5.014, 8.137], [9.7, 1.437, 9.964]]}}, "structure_relaxed_by_dft": {"cubic_cell_side_angstrom": 10.772, "positions_angstrom": {"Hf": [[3.052, 8.721, 1.361], [9.392, 3.156, 6.599], [6.049, 8.448, 4.289], [0.135, 1.193, 3.806], [3.559, 6.413, 3.849], [2.092, 3.257, 5.538], [2.216, 0.91, 0.781], [9.743, 8.918, 4.15], [2.428, 5.662, 0.239], [4.728, 10.323, 6.753], [0.475, 6.237, 5.851], [5.98, 3.072, 5.337], [1.626, 2.811, 8.704], [0.383, 10.72, 6.873], [5.75, 7.102, 1.394], [7.822, 5.713, 3.882], [10.378, 5.504, 8.766], [8.031, 9.501, 7.344], [7.605, 6.102, 7.075], [3.983, 1.31, 3.586], [6.492, 1.643, 8.304], [7.41, 2.387, 2.432], [5.313, 9.695, 10.047], [7.416, 4.367, 9.888], [10.635, 3.643, 2.189], [2.395, 8.153, 7.682], [8.246, 9.784, 1.602], [8.957, 6.478, 0.927], [2.601, 9.392, 4.539], [0.113, 8.87, 10.408], [4.763, 2.767, 0.027]], "O": [[9.41, 0.182, 8.105], [9.553, 9.354, 6.07], [1.813, 7.542, 0.011], [7.083, 5.996, 0.313], [3.12, 3.789, 7.482], [7.81, 9.388, 3.644], [1.601, 7.901, 5.791], [6.032, 1.634, 3.797], [2.297, 5.316, 4.957], [10.031, 6.936, 4.33], [0.667, 10.125, 4.769], [9.599, 2.46, 0.723], [5.679, 3.355, 8.939], [4.966, 8.664, 2.532], [3.775, 6.191, 1.767], [4.026, 3.111, 4.723], [7.706, 7.824, 8.125], [10.15, 1.454, 5.749], [4.142, 9.251, 8.407], [6.449, 9.505, 6.025], [1.352, 9.845, 0.827], [2.636, 9.995, 6.557], [6.56, 3.404, 0.826], [6.462, 10.396, 8.342], [3.772, 6.617, 7.928], [5.472, 1.064, 10.033], [10.3, 2.744, 8.511], [5.065, 1.498, 6.79], [1.156, 6.581, 7.874], [1.242, 4.921, 1.583], [3.883, 2.06, 1.718], [9.631, 6.481, 7.067], [6.795, 3.991, 3.711], [7.299, 7.109, 5.313], [1.575, 1.642, 7.079], [9.809, 8.273, 1.408], [2.314, 7.882, 3.162], [9.91, 10.485, 2.817], [9.149, 5.066, 2.408], [0.573, 3.408, 4.101], [9.407, 10.371, 10.657], [8.531, 4.677, 5.526], [0.994, 1.876, 2.029], [6.829, 8.858, 0.425], [3.784, 10.352, 0.364], [7.638, 7.223, 2.418], [2.164, 1.454, 4.531], [8.535, 4.521, 8.102], [7.49, 2.333, 6.592], [9.206, 2.341, 3.266], [7.975, 2.284, 9.472], [4.447, 10.387, 4.7], [2.813, 10.503, 2.735], [9.971, 7.128, 9.909], [2.971, 2.202, 10.067], [5.661, 4.783, 6.444], [4.149, 7.903, 5.119], [4.045, 4.722, 10.127], [4.475, 7.921, 0.02], [0.442, 4.249, 6.686], [9.312, 4.832, 10.494], [0.871, 9.339, 8.489], [7.287, 0.687, 1.498], [6.331, 5.709, 8.691], [1.272, 4.616, 9.626], [5.629, 6.364, 3.526], [0.815, 1.198, 9.966]], "Ta": [[4.566, 4.99, 8.119], [9.658, 1.428, 9.948]]}}, "run_times": ["melt and quench on the learned potential PET-MAD-S 1.6 (with VASP's single points, to correct its pressure), 5 runs (100 atoms): 3,128 to 9,384 s each on 4 vCPUs (AMD EPYC, Intel Xeon).", "r²SCAN+rVV10 relaxation in VASP, 6 runs (99 to 100 atoms): 277 to 824 s each on 16 vCPUs (AMD EPYC, Intel Xeon).", "r²SCAN response to a field in VASP, 4 runs (99 to 100 atoms): 879 to 1,880 s each on 16 vCPUs (AMD EPYC, Intel Xeon).", "r²SCAN+rVV10 force constants in VASP, 4 runs (99 to 100 atoms): 550 to 951 s each on 16 vCPUs (AMD EPYC).", "r²SCAN+rVV10 elastic constants in VASP, 6 runs (99 to 100 atoms): 887 to 1,544 s each on 16 vCPUs (AMD EPYC, Intel Xeon).", "HSE06 levels in VASP, 4 runs (99 to 100 atoms): 216 to 419 s each on 16 vCPUs (AMD EPYC, Intel Xeon).", "r²SCAN optical spectrum in VASP, 4 runs (99 to 100 atoms): 643 to 817 s each on 16 vCPUs (AMD EPYC, Intel Xeon).", "melt and quench on the learned potential PET-MAD-S 1.6 (99 atoms): 3,423 s on 4 vCPUs (Intel Xeon)."]}